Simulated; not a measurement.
{"formula": "RbAgYF5", "space_group": "C2/c", "property": "spin–orbit splittings at the band edges", "method": {"name": "r²SCAN with spin–orbit coupling", "program": "dft", "known_error": "In our tests on 11 semiconductors with no atom heavier than tellurium, r²SCAN's split-off energies were typically 5% under the measured ones (in Carrier and Wei, arXiv:cond-mat/0403409), while its gaps are usually too narrow, and its spin splittings have had only one test against measurement (Sakano et al., arXiv:1205.3005)."}, "notes": ["The bands, and so the gap, were made self-consistent with spin–orbit coupling, with no atom moved.", "The crystal has an inversion, which with time reversal keeps every level twofold, so no band's spins are split.", "Coordinates of k are in the reciprocal axes of the conventional cell.", "The remaining notes are on the crystal's structure and ground state.", "r²SCAN puts Cu's and Ag's filled d levels too high, so such a compound's gap is typically 1 to 2 eV too narrow, and can close."], "values": {"r²SCAN_gap_without_the_coupling_eV": 3.36, "r²SCAN_gap_with_the_coupling_eV": 3.29, "valence_top_at": "zone-boundary point k = (0, 1, 0)", "conduction_bottom_at": "Γ", "valence_spin_splitting_meV": 0, "valence_spin_splitting_coefficient_α_eV_Å": 0, "conduction_spin_splitting_meV": 0, "conduction_spin_splitting_coefficient_α_eV_Å": 0}, "structure": {"cell": {"a": 6.988, "b": 10.826, "c": 8.152, "beta": 102.66}, "sites": [["Rb", "4e", 0, 0.3419, 0.25], ["Ag", "4e", 0, 0.6624, 0.25], ["Y", "4a", 0, 0, 0], ["F", "4e", 0, 0.0746, 0.25], ["F", "8f", 0.1009, 0.1796, 0.5946], ["F", "8f", 0.1952, 0.4455, 0.9679]], "relaxed_in": "r²SCAN", "starting_structure": "a calculated one from the Alexandria database"}, "ground_state": {"method": "r²SCAN", "program": "dft", "energy_above_hull_meV_per_atom": 93, "magnetic_order": "none"}, "notes_on_the_results": {"notes": ["Without the coupling, neither edge is a threefold level that lies clear of the other bands, so no split-off energy is given."]}, "run_times": {"this_property": ["r²SCAN+SOC single point with band energies (16 atoms, 30 k-points, with a search for the band edges over many further k-points): 36 s on 16 vCPUs (Intel Xeon)."]}}